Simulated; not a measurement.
{"material": "amorphous SiO₂/largely crystalline HfO₂ with an oxide layer of 50% Mg and 50% Sr, at 10.9×10¹⁴ cations/cm²", "family": "thinner and thicker dipole layers between amorphous silica and largely crystalline hafnia", "design": {"dopant": "Mg", "codopant": "Sr", "share": 50, "cations": 12}, "added_cations_1e14_per_cm2": {"Mg": 5.44, "Sr": 5.44}, "method": "Learned potentials made this structure. NEP89 quenched the two films, and PET-MAD relaxed them, and then, with every mass set to 25 u, melted the middle of the stack at 5000 K, held it at 3200 K for 4.5 ps, cooled it to 1400 K in 9 ps and then to 100 K, and relaxed it. r²SCAN at 500 eV (PAW, Γ point, dipole correction) then relaxed it for up to 12 steps, towards 0.12 eV/Å. Atoms tagged 0 stayed where the potentials put them, and those tagged 2 moved as one body. The undoped stacks' and crystalline oxides' values were calculated beforehand in the DFT code, with the same PAW files. A threshold shift is the vacuum step of a blank, which is the same stack with a layer of HfO₂, less this stack's. The blank's layer has as many cations as this one. What HSE06 adds to the blank is taken from a blank with eight. No cell was tested for whether bonds still join the silica to the hafnia.", "check_against_measurements": "At this dose the method failed its check. With La, Al and Y, mean shifts from the blank were 0.37 V off, where predicting no shift gives 0.29, though the three came out in the measured order. From the stack with no layer, which wasn't the check's zero, they were 0.20 V off. The measured values were interpolated or scaled from other doses, and the other elements and quantities are unchecked at this one. Measured with Mg alone, in other stacks: −0.2 V (Ritzenthaler et al., ICICDT 2015) and −0.5 V (Sato et al., VLSI Symposium 2008), both at unknown doses. Measured with Sr alone, in other stacks: the most negative of five caps of unknown dose (Kirsch et al., Applied Physics Letters, 2008), whose shifts were 0.25 to 0.6 V in size (Sivasubramani et al., VLSI Symposium 2007).", "limits": "There is no silicon channel, gate metal or fixed charge, and the layer was put at the interface by hand. The potentials have no explicit long-range electrostatics. PET-MAD's energies favour large dipoles more than r²SCAN's do, so it probably exaggerates differences between layers. The slab's free faces can set its gap. The melt's height is fixed by an assumed volume for each oxide, which the added thickness mostly repeats.", "note": "This is one small glass. Its step scatters from glass to glass by 0.6 to 1.2 V, depending on the layer, so only the mean of many is a prediction. A state's shares are as the DFT code divides it among the atoms, and another division would give other shares.", "zero_of_the_shifts": "The blank only adds HfO₂ to HfO₂, which should shift nothing, yet its vacuum step lies 0.41 ± 0.05 V from that of the stack with no layer, for an unknown cause. So the zero of these shifts is unsure by about that much, and those from the blank were mostly more negative than the measured ones.", "threshold_shift_of_all_cells_V": {"mean": -1.234, "standard_error": 0.091, "cells": 128, "mean_from_the_stack_with_no_layer": -0.824}, "r2SCAN": {"vacuum_step_hafnia_less_silica_eV": -2.659, "slab_gap_eV": 1.665, "highest_filled_state_shares": {"O": 0.95, "Si": 0.02, "Hf": 0.0, "Mg": 0.01, "Sr": 0.02}, "lowest_empty_state_shares": {"O": 0.41, "Si": 0.0, "Hf": 0.59, "Mg": 0.0, "Sr": 0.0}, "threshold_shift_V": 0.881, "largest_force_left_eV_per_angstrom": 0.099, "dopants": {"Mg": {"effective_coordination_number": 4.26, "oxygen_bond_angstrom": 2.049, "share_of_its_oxygens_on_Si": 0.77, "share_of_its_oxygens_on_Hf": 0.41}, "Sr": {"effective_coordination_number": 5.51, "oxygen_bond_angstrom": 2.568, "share_of_its_oxygens_on_Si": 0.52, "share_of_its_oxygens_on_Hf": 0.74}}, "Si_O_Si_bridges": 35, "oxygens_on_one_Si": 26, "O_O_bonds": 0}, "structure_from_the_learned_potentials": {"cell_angstrom": [10.5, 10.5, 30.0], "elements": "O O O Si O O Si Si O O O O O O Si O O Si Si O O O Si O O Si Si Si Si O O O Si Si O O O O O O O O O Si O Si O O O O O O Si Si Si O Si O Si O Si O O Si O Si Si O O O O O O O Hf O O O Hf O O O Hf O O O O Hf Hf Hf O Hf Hf Hf O Hf Hf O Hf O Hf Hf O O O Hf Hf O O O O O Hf O O O Hf O O O Hf Hf O Hf O Hf Hf O O O O O O O O O Hf O O O O O O O Mg Sr O Sr O O O O Mg O Sr Sr Mg Mg O O O Mg O O Sr Mg Sr O", "tags": "001010111011001110000110000011110101011110001100110011000111111100001100212122211211121222112121112111212212211112122212222121111112221122221212111111111111111111111111", "positions_angstrom": [[1.993, 1.491, 9.034], [4.124, 2.274, 7.637], [4.385, 6.736, 17.678], [9.264, 4.665, 6.113], [1.092, 3.445, 12.085], [5.684, 2.677, 5.606], [4.79, 9.336, 9.61], [9.002, 2.227, 10.958], [9.195, 2.101, 14.136], [8.797, 4.752, 7.667], [8.992, 10.04, 18.555], [1.068, 5.745, 9.762], [2.145, 7.383, 8.097], [10.11, 0.345, 8.789], [8.654, 10.397, 9.364], [10.337, 1.447, 11.494], [3.591, 3.57, 9.805], [0.971, 0.713, 8.027], [4.201, 2.12, 6.031], [4.209, 0.537, 5.669], [8.827, 8.846, 6.122], [9.146, 3.412, 9.789], [1.273, 1.809, 12.247], [0.707, 1.694, 6.744], [6.186, 9.282, 6.102], [2.077, 8.446, 6.864], [9.853, 7.606, 6.432], [4.667, 9.713, 6.49], [4.165, 0.89, 11.775], [7.309, 7.041, 13.664], [6.764, 4.607, 9.516], [8.678, 9.147, 10.37], [0.854, 7.152, 9.062], [9.574, 1.139, 15.364], [7.365, 2.613, 7.736], [4.992, 0.256, 10.551], [4.688, 10.034, 8.079], [5.964, 8.218, 9.78], [8.91, 6.592, 11.055], [0.564, 8.18, 10.291], [2.584, 1.224, 11.52], [10.065, 7.369, 8.059], [2.804, 2.816, 5.458], [7.881, 3.848, 8.654], [3.428, 8.723, 10.121], [8.221, 3.318, 13.716], [1.689, 9.894, 7.469], [1.978, 3.761, 7.735], [0.603, 5.762, 12.73], [5.675, 5.782, 11.838], [3.549, 8.567, 6.189], [7.71, 10.076, 8.126], [5.806, 6.619, 13.265], [1.599, 4.577, 13.194], [2.926, 2.761, 8.604], [8.186, 3.61, 5.44], [1.425, 3.113, 6.35], [8.057, 1.128, 10.267], [5.862, 7.351, 17.835], [10.088, 10.142, 14.952], [3.506, 8.94, 13.495], [0.219, 1.856, 16.273], [4.165, 10.381, 13.09], [9.646, 8.084, 11.071], [9.304, 6.249, 5.696], [7.235, 2.443, 6.114], [7.643, 9.903, 6.515], [7.726, 0.898, 5.824], [1.478, 1.418, 13.806], [8.753, 4.77, 14.201], [0.268, 4.088, 5.779], [0.856, 7.983, 5.881], [8.048, 4.807, 24.508], [9.765, 8.44, 20.92], [1.504, 3.054, 24.132], [3.348, 10.151, 19.484], [8.045, 1.307, 24.503], [0.032, 10.055, 22.746], [9.418, 8.304, 23.033], [5.613, 8.911, 18.361], [4.579, 2.719, 18.844], [0.03, 3.056, 22.744], [0.73, 8.693, 14.112], [2.729, 8.95, 14.959], [7.126, 3.334, 19.223], [2.755, 10.062, 22.549], [4.609, 8.023, 20.934], [1.504, 10.055, 24.134], [1.504, 6.553, 24.128], [6.755, 6.554, 24.136], [5.156, 4.821, 20.884], [8.38, 4.76, 18.776], [4.17, 8.307, 23.03], [1.488, 9.918, 20.286], [2.798, 8.307, 24.5], [5.267, 9.877, 20.21], [0.229, 6.63, 20.248], [1.622, 8.014, 19.721], [6.751, 3.054, 24.132], [2.191, 8.471, 12.661], [5.75, 2.784, 20.497], [6.254, 6.826, 20.908], [0.355, 1.306, 24.56], [4.674, 7.803, 13.305], [2.798, 4.804, 24.498], [9.418, 1.305, 23.032], [8.443, 10.117, 20.361], [5.607, 8.308, 24.56], [5.28, 3.054, 22.742], [10.346, 7.284, 15.143], [6.707, 6.366, 18.999], [9.652, 1.237, 20.897], [4.814, 3.736, 13.687], [2.757, 6.556, 22.544], [7.968, 4.596, 16.868], [5.283, 6.556, 22.746], [4.166, 1.304, 23.032], [0.357, 4.808, 24.558], [9.868, 8.381, 12.645], [8.006, 10.055, 22.549], [6.753, 10.055, 24.132], [9.416, 4.805, 23.033], [8.049, 8.305, 24.506], [2.865, 1.644, 18.571], [0.357, 8.302, 24.559], [2.192, 2.216, 15.611], [0.309, 3.211, 20.479], [2.186, 3.204, 17.488], [1.381, 4.931, 20.247], [9.349, 4.916, 20.867], [6.767, 0.77, 20.088], [8.005, 6.555, 22.55], [0.033, 6.554, 22.738], [5.606, 4.805, 24.557], [4.512, 1.246, 21.017], [1.759, 1.908, 20.263], [4.169, 4.805, 23.028], [5.604, 1.304, 24.559], [2.751, 3.05, 22.545], [2.797, 1.306, 24.508], [1.051, 0.167, 18.576], [8.002, 3.058, 22.548], [7.01, 8.63, 20.638], [5.284, 10.056, 22.74], [5.305, 3.68, 10.523], [3.101, 6.681, 11.073], [9.846, 6.28, 18.53], [3.046, 8.859, 17.368], [8.26, 3.158, 12.081], [3.08, 0.794, 16.768], [5.458, 5.515, 14.454], [4.899, 2.373, 12.111], [10.307, 4.971, 10.917], [6.731, 3.117, 14.305], [8.674, 8.815, 16.58], [6.413, 2.484, 16.821], [9.892, 1.246, 18.036], [6.878, 6.619, 10.354], [9.846, 3.233, 18.729], [8.339, 0.986, 16.397], [4.103, 2.849, 15.201], [7.224, 5.748, 15.387], [1.474, 4.05, 14.716], [6.833, 7.304, 16.563], [3.46, 5.004, 18.99], [9.241, 6.528, 13.332], [10.422, 4.898, 16.26], [3.19, 4.78, 12.919]]}, "structure_after_r2SCAN": {"cell_angstrom": [10.5, 10.5, 30.0], "elements": "O O O Si O O Si Si O O O O O O Si O O Si Si O O O Si O O Si Si Si Si O O O Si Si O O O O O O O O O Si O Si O O O O O O Si Si Si O Si O Si O Si O O Si O Si Si O O O O O O O Hf O O O Hf O O O Hf O O O O Hf Hf Hf O Hf Hf Hf O Hf Hf O Hf O Hf Hf O O O Hf Hf O O O O O Hf O O O Hf O O O Hf Hf O Hf O Hf Hf O O O O O O O O O Hf O O O O O O O Mg Sr O Sr O O O O Mg O Sr Sr Mg Mg O O O Mg O O Sr Mg Sr O", "tags": "001010111011001110000110000011110101011110001100110011000111111100001100212122211211121222112121112111212212211112122212222121111112221122221212111111111111111111111111", "positions_angstrom": [[1.993, 1.491, 9.034], [4.124, 2.274, 7.637], [4.036, 6.59, 17.562], [9.264, 4.665, 6.113], [1.006, 3.428, 12.08], [5.684, 2.677, 5.606], [4.731, 9.346, 9.614], [8.91, 2.232, 10.955], [8.978, 1.999, 14.067], [8.797, 4.752, 7.667], [8.578, 9.868, 18.508], [1.072, 5.749, 9.773], [2.145, 7.383, 8.097], [10.11, 0.345, 8.789], [8.65, 10.412, 9.356], [10.224, 1.438, 11.504], [3.585, 3.568, 9.813], [0.971, 0.713, 8.027], [4.201, 2.12, 6.031], [4.209, 0.537, 5.669], [8.827, 8.846, 6.122], [9.12, 3.424, 9.808], [1.166, 1.794, 12.222], [0.707, 1.694, 6.744], [6.186, 9.282, 6.102], [2.077, 8.446, 6.864], [9.853, 7.606, 6.432], [4.667, 9.713, 6.49], [4.054, 0.855, 11.761], [7.205, 7.015, 13.748], [6.746, 4.588, 9.512], [8.648, 9.181, 10.387], [0.854, 7.152, 9.062], [9.38, 1.052, 15.295], [7.365, 2.613, 7.736], [4.936, 0.272, 10.552], [4.688, 10.034, 8.079], [5.88, 8.199, 9.797], [8.828, 6.585, 11.006], [0.51, 8.166, 10.292], [2.474, 1.197, 11.514], [10.065, 7.369, 8.059], [2.804, 2.816, 5.458], [7.881, 3.848, 8.654], [3.355, 8.777, 10.14], [8.029, 3.251, 13.691], [1.689, 9.894, 7.469], [1.978, 3.761, 7.735], [0.421, 5.719, 12.745], [5.629, 5.804, 11.829], [3.549, 8.567, 6.189], [7.71, 10.076, 8.126], [5.715, 6.602, 13.269], [1.45, 4.569, 13.202], [2.926, 2.761, 8.604], [8.186, 3.61, 5.44], [1.425, 3.113, 6.35], [7.996, 1.144, 10.221], [5.505, 7.205, 17.797], [9.955, 10.075, 14.911], [3.382, 8.887, 13.467], [-0.034, 1.836, 16.219], [4.031, 10.335, 13.067], [9.584, 8.066, 11.049], [9.304, 6.249, 5.696], [7.235, 2.443, 6.114], [7.643, 9.903, 6.515], [7.726, 0.898, 5.824], [1.341, 1.396, 13.788], [8.575, 4.683, 14.222], [0.268, 4.088, 5.779], [0.856, 7.983, 5.881], [7.539, 4.619, 24.469], [9.254, 8.221, 20.895], [0.995, 2.866, 24.093], [2.902, 9.999, 19.446], [7.537, 1.12, 24.465], [-0.476, 9.868, 22.708], [8.91, 8.117, 22.994], [5.186, 8.747, 18.351], [4.168, 2.606, 18.832], [-0.478, 2.869, 22.706], [0.608, 8.602, 14.099], [2.597, 8.924, 14.93], [6.71, 3.18, 19.218], [2.247, 9.874, 22.51], [4.114, 7.842, 20.895], [0.996, 9.867, 24.096], [0.996, 6.366, 24.089], [6.247, 6.367, 24.097], [4.68, 4.647, 20.861], [7.985, 4.586, 18.765], [3.662, 8.119, 22.992], [1.016, 9.818, 20.162], [2.29, 8.119, 24.462], [4.801, 9.702, 20.196], [-0.186, 6.477, 20.242], [1.156, 7.867, 19.683], [6.243, 2.866, 24.094], [2.086, 8.352, 12.65], [5.316, 2.617, 20.467], [5.76, 6.647, 20.879], [-0.153, 1.118, 24.522], [4.591, 7.788, 13.32], [2.29, 4.616, 24.46], [8.91, 1.117, 22.994], [7.969, 9.925, 20.294], [5.099, 8.121, 24.522], [4.772, 2.866, 22.704], [10.221, 7.222, 15.174], [6.27, 6.189, 18.985], [9.175, 1.023, 20.872], [4.621, 3.7, 13.686], [2.248, 6.369, 22.506], [7.638, 4.415, 16.855], [4.774, 6.369, 22.707], [3.657, 1.116, 22.994], [-0.151, 4.62, 24.519], [9.76, 8.323, 12.639], [7.498, 9.868, 22.511], [6.245, 9.867, 24.094], [8.908, 4.618, 22.994], [7.54, 8.117, 24.467], [2.474, 1.537, 18.546], [-0.151, 8.115, 24.52], [1.971, 2.172, 15.577], [-0.114, 3.042, 20.466], [1.832, 3.134, 17.5], [0.954, 4.74, 20.225], [8.908, 4.711, 20.85], [6.305, 0.593, 20.034], [7.496, 6.367, 22.511], [-0.476, 6.367, 22.7], [5.098, 4.617, 24.519], [4.052, 1.084, 20.979], [1.266, 1.648, 20.223], [3.661, 4.617, 22.99], [5.096, 1.117, 24.52], [2.243, 2.863, 22.507], [2.289, 1.119, 24.47], [0.654, -0.001, 18.415], [7.494, 2.871, 22.51], [6.523, 8.448, 20.635], [4.776, 9.868, 22.701], [5.315, 3.586, 10.501], [3.169, 6.66, 10.97], [9.459, 6.09, 18.531], [2.721, 8.743, 17.309], [8.087, 3.134, 12.051], [2.804, 0.737, 16.767], [5.318, 5.468, 14.413], [4.763, 2.344, 12.135], [10.253, 4.989, 10.874], [6.537, 3.046, 14.277], [8.39, 8.716, 16.416], [6.107, 2.329, 16.741], [9.499, 1.089, 17.948], [6.818, 6.602, 10.322], [9.446, 3.048, 18.715], [8.125, 0.854, 16.313], [3.896, 2.826, 15.22], [7.027, 5.646, 15.401], [1.296, 4.021, 14.724], [6.56, 7.187, 16.596], [3.056, 4.887, 18.891], [9.1, 6.46, 13.331], [10.172, 4.702, 16.311], [3.039, 4.798, 12.954]]}, "run_times": ["melt and quench of 2 cells with the learned potential PET-MAD, 64 runs (168 atoms): 3,238 to 5,884 s each on 4 vCPUs (AMD EPYC, Intel Xeon).", "r²SCAN relaxation, 128 runs (168 atoms): 125 to 979 s each on 16 vCPUs (AMD EPYC, Intel Xeon).", "HSE06 single point, 4 runs (168 atoms): 448 to 914 s each on 16 vCPUs (AMD EPYC, Intel Xeon)."]}